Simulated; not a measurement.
{"formula": "LaPdAuSn", "space_group": "P-3m1", "property": "plasma frequency and Fermi velocity", "method": {"name": "r²SCAN", "program": "The DFT code and BoltzTraP2 26.3.1", "known_error": "In our tests on 28 metals, its plasma frequencies missed the measured ones by 13% in the median and were mostly too high, most of all in the magnets Fe and FeSn, at 1.7 and 2.6 times the measured."}, "notes": ["BoltzTraP2 interpolated the bands from 984 irreducible k-points. The sums over the Fermi surface are at 300 K, without spin–orbit coupling. The plasma frequency is Drude's, unscreened. All electrons are taken to have one mean free path λ, which isn't calculated. Correlations that make electrons heavier are left out."], "structure": {"cell": {"a": 4.715, "c": 9.632}, "sites": [["La", "2d", "1/3", "2/3", 0.2457], ["Pd", "2d", "1/3", "2/3", 0.9318], ["Au", "2d", "1/3", "2/3", 0.606], ["Sn", "1a", 0, 0, 0], ["Sn", "1b", 0, 0, 0.5]], "relaxed_in": "r²SCAN", "starting_structure": "a calculated one from the Open Quantum Materials Database"}, "values": {"plasma_frequency_eV": 4.35, "rms_fermi_velocity_1e5_m_per_s": 5.0, "resistivity_times_mean_free_path_1e-16_ohm_m2": 14.5, "lowest_plasma_frequency_eV": 3.1, "highest_plasma_frequency_eV": 4.86, "resistivity_times_mean_free_path_along_best_axis_1e-16_ohm_m2": 12.3, "resistivity_times_mean_free_path_along_worst_axis_1e-16_ohm_m2": 22.5}, "ground_state": {"method": "r²SCAN", "program": "dft", "energy_above_hull_meV_per_atom": 51, "magnetic_order": "none"}, "notes_on_the_results": {"notes": ["The plasma frequency is 4.86 eV in the ab plane and 3.10 along c, with a root mean square of 4.35. On their own k-mesh, these sums have 0.67 states per eV and atom at the Fermi level.", "The resistivity times λ is 12.3 × 10⁻¹⁶ Ω m² in the ab plane and 22.5 along c, with a harmonic mean of 14.5."]}, "run_times": {"this_property": ["r²SCAN single point with band energies (8 atoms, 300 k-points, bands at 54 k-points): 18 s on 4 vCPUs (AMD EPYC).", "r²SCAN single point with band energies, 6 runs (8 atoms, 300 k-points): from 11 s (bands at 136 k-points) to 33 s (bands at 984 k-points) on 16 vCPUs (AMD EPYC), summing to 1.9 min.", "BoltzTraP2, band interpolation and Boltzmann transport, 4 runs (8 atoms, 6 bands): from 7 s (54 irreducible k-points) to 17 s (984 irreducible k-points) on 4 vCPUs (AMD EPYC), summing to 42 s.", "Together these used 35 vCPU-minutes."]}}